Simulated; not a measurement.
{"material": "amorphous Ta₀.₆Mg₀.₄O₁.₉ on GaN", "family": "amorphous insulators on GaN and silicon carbide", "design": {"channel": "GaN", "host": "Ta", "guest": "Mg", "share": 0.4, "nitrogen": 0}, "what": "one periodic stack of amorphous Ta₀.₆Mg₀.₄O₁.₉ and GaN(0001), with two interfaces", "formula": "Ga120Mg16Ta24H18N120O85", "method": "Quenched from the melt with the learned potential PET-MAD, and partly relaxed in r²SCAN with the channel's inner planes held. The barriers use this stack's line-up, HSE06 edges for the channel, and dielectric-dependent PBE0 edges for the vibrating glass. The channel is two mirrored halves, whose backs are capped with hydrogen and face each other across a gap.", "check_against_measurements": {"summary": "Barriers for holes were compared with 18 photoemission values from three groups, mostly of simple oxides on GaN. A change of insulator within one group's values was 0.63 eV off, against 1.03 eV for predicting no change, but among the metal oxides alone it was hardly better than predicting no change. Barriers for electrons failed the same check (1.6 eV off, no better than no change), and oxynitrides, the interface's own dipole and the other properties are unchecked.", "properties": {"barrier for holes": {"bar": "missed, with an error in a change of 0.63 eV, where 0.5 was allowed and predicting no change gives 1.03", "least_change_taken_as_resolved": "0.65 eV"}}, "failed": {"barrier for electrons": "an error in a change of 1.63 eV, against a bar of 0.50 and 1.60 for predicting no change"}}, "known_limit": "Against 12 measured cases on GaN and SiC, ten of this method's conduction edges were within about 0.8 eV, as often high as low. MgO's was about 3 eV too low, and that of an oxide of Al and Ti 1.5 eV too high. So a change in the barrier for electrons between insulators was no better than predicting none.", "caveats": ["By our own rule, a cell is partly crystallised if its cations' strongest Bragg peak is over half a perfect crystal's. Glassy ones have 0.15 to 0.4 of it, and some lie between.", "The hybrid's gaps of these glasses can miss those of real films by about 2 eV either way. Silica's is 9.9 eV against a measured 8.9 (Afanas'ev and Stesmans, 2000), and MgO's barriers on GaN are 2.3 eV for holes and 0.1 for electrons, against a measured 1.2 and 2.8 (Supardan and colleagues, 2019)."], "against_photoemission": "This very pair wasn't compared. In the check's Ta₂O₅ on GaN, the insulator's conduction edge over the channel's valence edge is 0.78 eV above one group's measured value, and the barrier for holes is 0.44 eV above one group's measured value. This design may miss by another amount.", "quench_ps": 14.1, "partly_crystallised": false, "strongest_bragg_peak_of_the_cations": 0.493, "barriers_ev": {"electrons": 1.815, "holes": 1.306}, "r2scan_gap_at_one_k_point_ev": 2.315, "largest_force_left_ev_angstrom": 0.098, "structure_from_learned_potential": {"lattice_angstrom": [[9.567, 5.524, 0.0], [-9.567, 5.524, 0.0], [0.0, 0.0, 46.18]], "sites_fractional": [["Ga", 0.0019, 0.4912, 0.6088], ["Ga", 0.1663, 0.8252, 0.6047], ["Ga", 0.0015, 0.9922, 0.607], ["Ga", 0.1641, 0.3234, 0.6084], ["Ga", 0.3353, 0.6625, 0.6064], ["Ga", 0.3354, 0.1618, 0.6082], ["Ga", 0.5015, 0.4927, 0.608], ["Ga", 0.6653, 0.8265, 0.6082], ["Ga", 0.5025, 0.9939, 0.6074], ["Ga", 0.6668, 0.3259, 0.6066], ["Ga", 0.8326, 0.6617, 0.6069], ["Ga", 0.8336, 0.1619, 0.6056], ["N", 0.1665, 0.6577, 0.5934], ["N", 0.3356, 0.9956, 0.5944], ["N", 0.1681, 0.1592, 0.594], ["N", 0.333, 0.4916, 0.595], ["N", 0.5025, 0.8294, 0.5928], ["N", 0.5006, 0.3274, 0.5934], ["N", 0.6646, 0.6608, 0.5938], ["N", 0.8338, 0.9928, 0.5942], ["N", 0.6666, 0.1609, 0.5926], ["N", 0.835, 0.4946, 0.5948], ["N", 0.999, 0.827, 0.5923], ["N", 0.0012, 0.3266, 0.5928], ["Ga", 0.1663, 0.6647, 0.5511], ["Ga", 0.3343, 0.0002, 0.5515], ["Ga", 0.1669, 0.1659, 0.5516], ["Ga", 0.3332, 0.4984, 0.5519], ["Ga", 0.5008, 0.8333, 0.5511], ["Ga", 0.5, 0.3327, 0.5513], ["Ga", 0.6662, 0.6662, 0.5515], ["Ga", 0.8332, 0.9987, 0.5515], ["Ga", 0.6665, 0.1658, 0.5508], ["Ga", 0.834, 0.4994, 0.5518], ["Ga", 0.9994, 0.8328, 0.5507], ["Ga", 0.0005, 0.3329, 0.5511], ["N", 0.0, 0.5, 0.5375], ["N", 0.1667, 0.8333, 0.5375], ["N", 0.0, 0.0, 0.5375], ["N", 0.1667, 0.3333, 0.5375], ["N", 0.3333, 0.6667, 0.5375], ["N", 0.3333, 0.1667, 0.5375], ["N", 0.5, 0.5, 0.5375], ["N", 0.6667, 0.8333, 0.5375], ["N", 0.5, 0.0, 0.5375], ["N", 0.6667, 0.3333, 0.5375], ["N", 0.8333, 0.6667, 0.5375], ["N", 0.8333, 0.1667, 0.5375], ["Ga", 0.0, 0.5, 0.4951], ["Ga", 0.1667, 0.8333, 0.4951], ["Ga", 0.0, 0.0, 0.4951], ["Ga", 0.1667, 0.3333, 0.4951], ["Ga", 0.3333, 0.6667, 0.4951], ["Ga", 0.3333, 0.1667, 0.4951], ["Ga", 0.5, 0.5, 0.4951], ["Ga", 0.6667, 0.8333, 0.4951], ["Ga", 0.5, 0.0, 0.4951], ["Ga", 0.6667, 0.3333, 0.4951], ["Ga", 0.8333, 0.6667, 0.4951], ["Ga", 0.8333, 0.1667, 0.4951], ["N", 0.1667, 0.6667, 0.4812], ["N", 0.3333, 1.0, 0.4812], ["N", 0.1667, 0.1667, 0.4812], ["N", 0.3333, 0.5, 0.4812], ["N", 0.5, 0.8333, 0.4812], ["N", 0.5, 0.3333, 0.4812], ["N", 0.6667, 0.6667, 0.4812], ["N", 0.8333, 1.0, 0.4812], ["N", 0.6667, 0.1667, 0.4812], ["N", 0.8333, 0.5, 0.4812], ["N", 0.0, 0.8333, 0.4812], ["N", 1.0, 0.3333, 0.4812], ["Ga", 0.1667, 0.6667, 0.4388], ["Ga", 0.3333, 1.0, 0.4388], ["Ga", 0.1667, 0.1667, 0.4388], ["Ga", 0.3333, 0.5, 0.4388], ["Ga", 0.5, 0.8333, 0.4388], ["Ga", 0.5, 0.3333, 0.4388], ["Ga", 0.6667, 0.6667, 0.4388], ["Ga", 0.8333, 1.0, 0.4388], ["Ga", 0.6667, 0.1667, 0.4388], ["Ga", 0.8333, 0.5, 0.4388], ["Ga", 0.0, 0.8333, 0.4388], ["Ga", 1.0, 0.3333, 0.4388], ["N", 0.0, 0.5, 0.425], ["N", 0.1667, 0.8333, 0.425], ["N", 0.0, 0.0, 0.425], ["N", 0.1667, 0.3333, 0.425], ["N", 0.3333, 0.6667, 0.425], ["N", 0.3333, 0.1667, 0.425], ["N", 0.5, 0.5, 0.425], ["N", 0.6667, 0.8333, 0.425], ["N", 0.5, 0.0, 0.425], ["N", 0.6667, 0.3333, 0.425], ["N", 0.8333, 0.6667, 0.425], ["N", 0.8333, 0.1667, 0.425], ["Ga", 0.0, 0.5, 0.3826], ["Ga", 0.1667, 0.8333, 0.3826], ["Ga", 0.0, 0.0, 0.3826], ["Ga", 0.1667, 0.3333, 0.3826], ["Ga", 0.3333, 0.6667, 0.3826], ["Ga", 0.3333, 0.1667, 0.3826], ["Ga", 0.5, 0.5, 0.3826], ["Ga", 0.6667, 0.8333, 0.3826], ["Ga", 0.5, 0.0, 0.3826], ["Ga", 0.6667, 0.3333, 0.3826], ["Ga", 0.8333, 0.6667, 0.3826], ["Ga", 0.8333, 0.1667, 0.3826], ["N", 0.1667, 0.6667, 0.3687], ["N", 0.3333, 1.0, 0.3687], ["N", 0.1667, 0.1667, 0.3687], ["N", 0.3333, 0.5, 0.3687], ["N", 0.5, 0.8333, 0.3687], ["N", 0.5, 0.3333, 0.3687], ["N", 0.6667, 0.6667, 0.3687], ["N", 0.8333, 1.0, 0.3687], ["N", 0.6667, 0.1667, 0.3687], ["N", 0.8333, 0.5, 0.3687], ["N", 0.0, 0.8333, 0.3687], ["N", 1.0, 0.3333, 0.3687], ["H", 0.3333, 1.0, 0.3467], ["H", 0.1667, 0.1667, 0.3467], ["H", 0.3333, 0.5, 0.3467], ["H", 0.5, 0.8333, 0.3467], ["H", 0.6667, 0.6667, 0.3467], ["H", 0.6667, 0.1667, 0.3467], ["H", 0.8333, 0.5, 0.3467], ["H", 0.0, 0.8333, 0.3467], ["H", 1.0, 0.3333, 0.3467], ["Ga", 0.0024, 0.5089, 0.0005], ["Ga", 0.1682, 0.8394, 0.0011], ["Ga", 1.0, 0.0069, 0.0012], ["Ga", 0.1667, 0.3365, 0.002], ["Ga", 0.3348, 0.6707, 0.9983], ["Ga", 0.3319, 0.1712, 0.0006], ["Ga", 0.4961, 0.5054, 0.9958], ["Ga", 0.67, 0.8409, 0.0014], ["Ga", 0.4991, 0.0082, 0.9999], ["Ga", 0.669, 0.341, 0.9992], ["Ga", 0.8343, 0.6715, 0.9988], ["Ga", 0.8332, 0.1734, 0.0029], ["N", 0.171, 0.673, 0.0139], ["N", 0.3324, 0.0055, 0.0149], ["N", 0.1664, 0.1697, 0.0154], ["N", 0.3353, 0.506, 0.0133], ["N", 0.4998, 0.8392, 0.0126], ["N", 0.5001, 0.3411, 0.0118], ["N", 0.6641, 0.6677, 0.0125], ["N", 0.8349, 0.0062, 0.0158], ["N", 0.6648, 0.1735, 0.0142], ["N", 0.8352, 0.5067, 0.0143], ["N", 0.9995, 0.8379, 0.0136], ["N", 0.0018, 0.3419, 0.0142], ["Ga", 0.1677, 0.6674, 0.0561], ["Ga", 0.3332, 0.0007, 0.0565], ["Ga", 0.1667, 0.1664, 0.0569], ["Ga", 0.3349, 0.5015, 0.0557], ["Ga", 0.4995, 0.8339, 0.0556], ["Ga", 0.5003, 0.3351, 0.0551], ["Ga", 0.6661, 0.6657, 0.0553], ["Ga", 0.8338, 0.0004, 0.0571], ["Ga", 0.6658, 0.1676, 0.0563], ["Ga", 0.8336, 0.5009, 0.0561], ["Ga", 0.9996, 0.8335, 0.056], ["Ga", 0.0006, 0.3349, 0.0565], ["N", 0.0, 0.5, 0.0701], ["N", 0.1667, 0.8333, 0.0701], ["N", 0.0, 0.0, 0.0701], ["N", 0.1667, 0.3333, 0.0701], ["N", 0.3333, 0.6667, 0.0701], ["N", 0.3333, 0.1667, 0.0701], ["N", 0.5, 0.5, 0.0701], ["N", 0.6667, 0.8333, 0.0701], ["N", 0.5, 0.0, 0.0701], ["N", 0.6667, 0.3333, 0.0701], ["N", 0.8333, 0.6667, 0.0701], ["N", 0.8333, 0.1667, 0.0701], ["Ga", 0.0, 0.5, 0.1125], ["Ga", 0.1667, 0.8333, 0.1125], ["Ga", 0.0, 0.0, 0.1125], ["Ga", 0.1667, 0.3333, 0.1125], ["Ga", 0.3333, 0.6667, 0.1125], ["Ga", 0.3333, 0.1667, 0.1125], ["Ga", 0.5, 0.5, 0.1125], ["Ga", 0.6667, 0.8333, 0.1125], ["Ga", 0.5, 0.0, 0.1125], ["Ga", 0.6667, 0.3333, 0.1125], ["Ga", 0.8333, 0.6667, 0.1125], ["Ga", 0.8333, 0.1667, 0.1125], ["N", 0.1667, 0.6667, 0.1263], ["N", 0.3333, 1.0, 0.1263], ["N", 0.1667, 0.1667, 0.1263], ["N", 0.3333, 0.5, 0.1263], ["N", 0.5, 0.8333, 0.1263], ["N", 0.5, 0.3333, 0.1263], ["N", 0.6667, 0.6667, 0.1263], ["N", 0.8333, 1.0, 0.1263], ["N", 0.6667, 0.1667, 0.1263], ["N", 0.8333, 0.5, 0.1263], ["N", 0.0, 0.8333, 0.1263], ["N", 1.0, 0.3333, 0.1263], ["Ga", 0.1667, 0.6667, 0.1687], ["Ga", 0.3333, 1.0, 0.1687], ["Ga", 0.1667, 0.1667, 0.1687], ["Ga", 0.3333, 0.5, 0.1687], ["Ga", 0.5, 0.8333, 0.1687], ["Ga", 0.5, 0.3333, 0.1687], ["Ga", 0.6667, 0.6667, 0.1687], ["Ga", 0.8333, 1.0, 0.1687], ["Ga", 0.6667, 0.1667, 0.1687], ["Ga", 0.8333, 0.5, 0.1687], ["Ga", 0.0, 0.8333, 0.1687], ["Ga", 1.0, 0.3333, 0.1687], ["N", 0.0, 0.5, 0.1826], ["N", 0.1667, 0.8333, 0.1826], ["N", 0.0, 0.0, 0.1826], ["N", 0.1667, 0.3333, 0.1826], ["N", 0.3333, 0.6667, 0.1826], ["N", 0.3333, 0.1667, 0.1826], ["N", 0.5, 0.5, 0.1826], ["N", 0.6667, 0.8333, 0.1826], ["N", 0.5, 0.0, 0.1826], ["N", 0.6667, 0.3333, 0.1826], ["N", 0.8333, 0.6667, 0.1826], ["N", 0.8333, 0.1667, 0.1826], ["Ga", 0.0, 0.5, 0.225], ["Ga", 0.1667, 0.8333, 0.225], ["Ga", 0.0, 0.0, 0.225], ["Ga", 0.1667, 0.3333, 0.225], ["Ga", 0.3333, 0.6667, 0.225], ["Ga", 0.3333, 0.1667, 0.225], ["Ga", 0.5, 0.5, 0.225], ["Ga", 0.6667, 0.8333, 0.225], ["Ga", 0.5, 0.0, 0.225], ["Ga", 0.6667, 0.3333, 0.225], ["Ga", 0.8333, 0.6667, 0.225], ["Ga", 0.8333, 0.1667, 0.225], ["N", 0.1667, 0.6667, 0.2388], ["N", 0.3333, 1.0, 0.2388], ["N", 0.1667, 0.1667, 0.2388], ["N", 0.3333, 0.5, 0.2388], ["N", 0.5, 0.8333, 0.2388], ["N", 0.5, 0.3333, 0.2388], ["N", 0.6667, 0.6667, 0.2388], ["N", 0.8333, 1.0, 0.2388], ["N", 0.6667, 0.1667, 0.2388], ["N", 0.8333, 0.5, 0.2388], ["N", 0.0, 0.8333, 0.2388], ["N", 1.0, 0.3333, 0.2388], ["H", 0.3333, 1.0, 0.2609], ["H", 0.1667, 0.1667, 0.2609], ["H", 0.3333, 0.5, 0.2609], ["H", 0.5, 0.8333, 0.2609], ["H", 0.6667, 0.6667, 0.2609], ["H", 0.6667, 0.1667, 0.2609], ["H", 0.8333, 0.5, 0.2609], ["H", 0.0, 0.8333, 0.2609], ["H", 1.0, 0.3333, 0.2609], ["O", 0.8515, 0.4359, 0.7405], ["O", 0.7045, 0.8614, 0.9625], ["O", 0.8352, 0.2671, 0.6944], ["O", 0.1374, 0.8084, 0.6437], ["Ta", 0.6894, 0.8692, 0.884], ["O", 0.8279, 0.0201, 0.862], ["Ta", 0.0253, 0.3314, 0.6737], ["Mg", 0.8416, 0.1152, 0.7219], ["O", 0.5751, 0.4437, 0.7946], ["O", 0.4564, 0.3505, 0.8615], ["O", 0.834, 0.8728, 0.9148], ["O", 0.8221, 0.1532, 0.6457], ["O", 0.4896, 0.5351, 0.9547], ["O", 0.4565, 0.1601, 0.9067], ["Ta", 0.0064, 0.8106, 0.6677], ["O", 0.1792, 0.318, 0.9633], ["Ta", 0.196, 0.7965, 0.717], ["Ta", 0.8844, 0.0287, 0.7827], ["O", 0.393, 0.5374, 0.879], ["O", 0.7066, 0.9817, 0.805], ["O", 0.3116, 0.8542, 0.9159], ["O", 0.5044, 0.6623, 0.6942], ["O", 0.1387, 0.2864, 0.6477], ["Mg", 0.9958, 0.8511, 0.9358], ["Ta", 0.1749, 0.6903, 0.9341], ["O", 0.302, 0.9555, 0.7396], ["O", 0.7073, 0.7187, 0.8703], ["Ta", 0.1653, 0.1878, 0.9353], ["Mg", 0.4698, 0.1337, 0.7353], ["Ta", 0.4862, 0.2568, 0.7902], ["O", 0.43, 0.9301, 0.8172], ["O", 0.3024, 0.3912, 0.8208], ["O", 0.0068, 0.6601, 0.6932], ["Ta", 0.4967, 0.3224, 0.6727], ["O", 0.346, 0.4766, 0.756], ["O", 0.309, 0.1588, 0.9606], ["Ta", 0.6698, 0.1532, 0.6714], ["O", 0.7524, 0.5623, 0.9058], ["O", 0.372, 0.6903, 0.6451], ["Mg", 0.1865, 0.0095, 0.7636], ["Ta", 0.2597, 0.3584, 0.8606], ["O", 0.8266, 0.1617, 0.9639], ["O", 0.0175, 0.6848, 0.9152], ["O", 0.0107, 0.4541, 0.6471], ["O", 0.1767, 0.8442, 0.9607], ["O", 0.766, 0.9263, 0.7396], ["O", 0.3574, 0.1984, 0.7605], ["O", 0.8167, 0.8132, 0.7841], ["Mg", 0.5597, 0.5526, 0.849], ["O", 0.0115, 0.5482, 0.9607], ["O", 0.8693, 0.3788, 0.9133], ["O", 0.0039, 0.086, 0.8125], ["O", 0.9988, 0.1756, 0.9175], ["Ta", 0.4506, 0.1763, 0.8647], ["O", 0.2942, 0.9841, 0.865], ["Mg", 0.6866, 0.6945, 0.9382], ["O", 0.693, 0.0076, 0.9119], ["Ta", 0.332, 0.5342, 0.7916], ["Ta", 0.8571, 0.6509, 0.8687], ["O", 0.7468, 0.5748, 0.8366], ["O", 0.5289, 0.9905, 0.6473], ["O", 0.1568, 0.8807, 0.7959], ["Ta", 0.5303, 0.8305, 0.8148], ["O", 0.6611, 0.9913, 0.6915], ["O", 0.0077, 0.7605, 0.7425], ["O", 0.5393, 0.7214, 0.9144], ["Ta", 0.4915, 0.8022, 0.6737], ["O", 0.5095, 0.6456, 0.8177], ["O", 0.2841, 0.3471, 0.912], ["O", 0.9833, 0.1408, 0.6915], ["O", 0.7005, 0.3826, 0.9604], ["O", 0.9993, 0.0211, 0.9606], ["O", 0.3845, 0.1439, 0.8218], ["O", 0.1001, 0.3913, 0.859], ["O", 0.0153, 0.0084, 0.7546], ["O", 0.842, 0.682, 0.9586], ["O", 0.8383, 0.7761, 0.6991], ["O", 0.5404, 0.1859, 0.6958], ["O", 0.6085, 0.2116, 0.7706], ["Mg", 0.0865, 0.6886, 0.7758], ["O", 0.9933, 0.8289, 0.8576], ["Mg", 0.7519, 0.1313, 0.8417], ["O", 0.1365, 0.9448, 0.6942], ["O", 0.4011, 0.7314, 0.7841], ["Mg", 0.0025, 0.0138, 0.8521], ["Mg", 0.8251, 0.317, 0.7757], ["O", 0.3491, 0.8173, 0.6942], ["Ta", 0.0107, 0.4821, 0.8287], ["O", 0.9307, 0.5475, 0.7987], ["Mg", 0.6681, 0.6518, 0.6719], ["Ta", 0.2509, 0.8829, 0.83], ["Ta", 0.8575, 0.8235, 0.7418], ["Mg", 0.1617, 0.1411, 0.6747], ["O", 0.8333, 0.6803, 0.6466], ["O", 0.8687, 0.3, 0.8191], ["O", 0.1773, 0.6951, 0.8345], ["O", 0.5482, 0.8473, 0.8562], ["Ta", 0.8245, 0.0279, 0.9395], ["O", 0.612, 0.1818, 0.8551], ["O", 0.1713, 0.1702, 0.8669], ["O", 0.1622, 0.4414, 0.6984], ["O", 0.3467, 0.1838, 0.6486], ["O", 0.8837, 0.1805, 0.7631], ["O", 0.7456, 0.616, 0.7476], ["Ta", 0.8374, 0.5625, 0.7191], ["Mg", 0.0233, 0.3602, 0.9003], ["Ta", 0.3766, 0.5561, 0.9232], ["O", 0.1809, 0.6664, 0.7422], ["O", 0.1925, 0.5453, 0.913], ["Ta", 0.8388, 0.499, 0.9343], ["O", 0.6439, 0.2866, 0.6464], ["O", 0.317, 0.6567, 0.9577], ["Ta", 0.3458, 0.0276, 0.9344], ["O", 0.5309, 0.4786, 0.6479], ["O", 0.9982, 0.9737, 0.6481], ["O", 0.1477, 0.4961, 0.7985], ["O", 0.3619, 0.3186, 0.6969], ["O", 0.9392, 0.534, 0.861], ["Mg", 0.7659, 0.608, 0.7944], ["O", 0.1675, 0.0214, 0.9197], ["Mg", 0.3449, 0.4837, 0.7138], ["O", 0.4736, 0.0345, 0.9616], ["O", 0.6776, 0.4767, 0.6939], ["O", 0.667, 0.8227, 0.6493], ["Mg", 0.8376, 0.9933, 0.6658]]}, "structure_after_r2scan": {"lattice_angstrom": [[9.567, 5.524, 0.0], [-9.567, 5.524, 0.0], [0.0, 0.0, 46.18]], "sites_fractional": [["Ga", 0.9998, 0.4939, 0.6083], ["Ga", 0.1646, 0.8277, 0.6053], ["Ga", 0.9996, 0.9949, 0.6073], ["Ga", 0.1624, 0.3259, 0.6082], ["Ga", 0.334, 0.665, 0.6065], ["Ga", 0.3341, 0.1644, 0.6083], ["Ga", 0.5002, 0.4951, 0.6079], ["Ga", 0.6638, 0.8292, 0.6084], ["Ga", 0.5009, 0.9961, 0.6074], ["Ga", 0.6648, 0.3282, 0.6068], ["Ga", 0.8312, 0.6645, 0.6072], ["Ga", 0.8318, 0.1648, 0.6059], ["N", 0.1653, 0.6607, 0.5934], ["N", 0.3339, 0.9976, 0.5945], ["N", 0.1667, 0.1615, 0.5941], ["N", 0.3318, 0.4943, 0.595], ["N", 0.5015, 0.8317, 0.5928], ["N", 0.4992, 0.3297, 0.5933], ["N", 0.6636, 0.6635, 0.5939], ["N", 0.8324, 0.9957, 0.5943], ["N", 0.665, 0.1634, 0.5927], ["N", 0.8329, 0.497, 0.5948], ["N", 0.9978, 0.8297, 0.5925], ["N", 0.9996, 0.3288, 0.5928], ["Ga", 0.1663, 0.6653, 0.5513], ["Ga", 0.334, 0.0005, 0.5517], ["Ga", 0.1668, 0.1661, 0.5517], ["Ga", 0.3331, 0.4988, 0.552], ["Ga", 0.5008, 0.8336, 0.5512], ["Ga", 0.4998, 0.3329, 0.5513], ["Ga", 0.6661, 0.6666, 0.5516], ["Ga", 0.8331, 0.9991, 0.5517], ["Ga", 0.6663, 0.1662, 0.551], ["Ga", 0.8336, 0.4998, 0.5519], ["Ga", 0.9993, 0.8331, 0.5509], ["Ga", 0.0003, 0.333, 0.5512], ["N", 0.0, 0.5, 0.5375], ["N", 0.1667, 0.8333, 0.5375], ["N", 0.0, 0.0, 0.5375], ["N", 0.1667, 0.3333, 0.5375], ["N", 0.3333, 0.6667, 0.5375], ["N", 0.3333, 0.1667, 0.5375], ["N", 0.5, 0.5, 0.5375], ["N", 0.6667, 0.8333, 0.5375], ["N", 0.5, 0.0, 0.5375], ["N", 0.6667, 0.3333, 0.5375], ["N", 0.8333, 0.6667, 0.5375], ["N", 0.8333, 0.1667, 0.5375], ["Ga", 0.0, 0.5, 0.4951], ["Ga", 0.1667, 0.8333, 0.4951], ["Ga", 0.0, 0.0, 0.4951], ["Ga", 0.1667, 0.3333, 0.4951], ["Ga", 0.3333, 0.6667, 0.4951], ["Ga", 0.3333, 0.1667, 0.4951], ["Ga", 0.5, 0.5, 0.4951], ["Ga", 0.6667, 0.8333, 0.4951], ["Ga", 0.5, 0.0, 0.4951], ["Ga", 0.6667, 0.3333, 0.4951], ["Ga", 0.8333, 0.6667, 0.4951], ["Ga", 0.8333, 0.1667, 0.4951], ["N", 0.1667, 0.6667, 0.4812], ["N", 0.3333, 1.0, 0.4812], ["N", 0.1667, 0.1667, 0.4812], ["N", 0.3333, 0.5, 0.4812], ["N", 0.5, 0.8333, 0.4812], ["N", 0.5, 0.3333, 0.4812], ["N", 0.6667, 0.6667, 0.4812], ["N", 0.8333, 1.0, 0.4812], ["N", 0.6667, 0.1667, 0.4812], ["N", 0.8333, 0.5, 0.4812], ["N", 0.0, 0.8333, 0.4812], ["N", 1.0, 0.3333, 0.4812], ["Ga", 0.1667, 0.6667, 0.4388], ["Ga", 0.3333, 1.0, 0.4388], ["Ga", 0.1667, 0.1667, 0.4388], ["Ga", 0.3333, 0.5, 0.4388], ["Ga", 0.5, 0.8333, 0.4388], ["Ga", 0.5, 0.3333, 0.4388], ["Ga", 0.6667, 0.6667, 0.4388], ["Ga", 0.8333, 1.0, 0.4388], ["Ga", 0.6667, 0.1667, 0.4388], ["Ga", 0.8333, 0.5, 0.4388], ["Ga", 0.0, 0.8333, 0.4388], ["Ga", 1.0, 0.3333, 0.4388], ["N", 0.0, 0.5, 0.425], ["N", 0.1667, 0.8333, 0.425], ["N", 0.0, 0.0, 0.425], ["N", 0.1667, 0.3333, 0.425], ["N", 0.3333, 0.6667, 0.425], ["N", 0.3333, 0.1667, 0.425], ["N", 0.5, 0.5, 0.425], ["N", 0.6667, 0.8333, 0.425], ["N", 0.5, 0.0, 0.425], ["N", 0.6667, 0.3333, 0.425], ["N", 0.8333, 0.6667, 0.425], ["N", 0.8333, 0.1667, 0.425], ["Ga", 0.0, 0.5, 0.3826], ["Ga", 0.1667, 0.8333, 0.3826], ["Ga", 0.0, 0.0, 0.3826], ["Ga", 0.1667, 0.3333, 0.3826], ["Ga", 0.3333, 0.6667, 0.3826], ["Ga", 0.3333, 0.1667, 0.3826], ["Ga", 0.5, 0.5, 0.3826], ["Ga", 0.6667, 0.8333, 0.3826], ["Ga", 0.5, 0.0, 0.3826], ["Ga", 0.6667, 0.3333, 0.3826], ["Ga", 0.8333, 0.6667, 0.3826], ["Ga", 0.8333, 0.1667, 0.3826], ["N", 0.1667, 0.6667, 0.3687], ["N", 0.3333, 1.0, 0.3687], ["N", 0.1667, 0.1667, 0.3687], ["N", 0.3333, 0.5, 0.3687], ["N", 0.5, 0.8333, 0.3687], ["N", 0.5, 0.3333, 0.3687], ["N", 0.6667, 0.6667, 0.3687], ["N", 0.8333, 1.0, 0.3687], ["N", 0.6667, 0.1667, 0.3687], ["N", 0.8333, 0.5, 0.3687], ["N", 0.0, 0.8333, 0.3687], ["N", 1.0, 0.3333, 0.3687], ["H", 0.3333, 1.0, 0.3467], ["H", 0.1667, 0.1667, 0.3467], ["H", 0.3333, 0.5, 0.3467], ["H", 0.5, 0.8333, 0.3467], ["H", 0.6667, 0.6667, 0.3467], ["H", 0.6667, 0.1667, 0.3467], ["H", 0.8333, 0.5, 0.3467], ["H", 0.0, 0.8333, 0.3467], ["H", 1.0, 0.3333, 0.3467], ["Ga", 0.0025, 0.5068, 0.0004], ["Ga", 0.1691, 0.8372, 0.0012], ["Ga", 0.0005, 0.0049, 0.0015], ["Ga", 0.1679, 0.3351, 0.0017], ["Ga", 0.3352, 0.6689, 0.9986], ["Ga", 0.3326, 0.1689, 0.0009], ["Ga", 0.4964, 0.5033, 0.9962], ["Ga", 0.6706, 0.8402, 0.0019], ["Ga", 0.4999, 0.0065, 0.0002], ["Ga", 0.6701, 0.3397, 0.9985], ["Ga", 0.8345, 0.6685, 0.9983], ["Ga", 0.8338, 0.1717, 0.0028], ["N", 0.1711, 0.6709, 0.014], ["N", 0.333, 0.0038, 0.015], ["N", 0.1673, 0.1685, 0.0153], ["N", 0.3357, 0.5042, 0.0134], ["N", 0.5001, 0.8377, 0.0129], ["N", 0.5012, 0.3394, 0.0117], ["N", 0.6653, 0.6665, 0.0124], ["N", 0.8362, 0.0054, 0.0159], ["N", 0.6659, 0.1727, 0.0141], ["N", 0.8355, 0.5048, 0.014], ["N", 0.9998, 0.8356, 0.0133], ["N", 0.0029, 0.3403, 0.014], ["Ga", 0.1676, 0.6671, 0.0561], ["Ga", 0.3332, 0.0005, 0.0566], ["Ga", 0.1668, 0.1665, 0.0568], ["Ga", 0.3348, 0.5012, 0.0557], ["Ga", 0.4993, 0.8338, 0.0557], ["Ga", 0.5006, 0.335, 0.0551], ["Ga", 0.6663, 0.6654, 0.0553], ["Ga", 0.834, 0.0005, 0.0572], ["Ga", 0.6659, 0.1677, 0.0562], ["Ga", 0.8335, 0.5008, 0.0559], ["Ga", 0.9995, 0.8331, 0.0559], ["Ga", 0.0008, 0.3348, 0.0564], ["N", 0.0, 0.5, 0.0701], ["N", 0.1667, 0.8333, 0.0701], ["N", 0.0, 0.0, 0.0701], ["N", 0.1667, 0.3333, 0.0701], ["N", 0.3333, 0.6667, 0.0701], ["N", 0.3333, 0.1667, 0.0701], ["N", 0.5, 0.5, 0.0701], ["N", 0.6667, 0.8333, 0.0701], ["N", 0.5, 0.0, 0.0701], ["N", 0.6667, 0.3333, 0.0701], ["N", 0.8333, 0.6667, 0.0701], ["N", 0.8333, 0.1667, 0.0701], ["Ga", 0.0, 0.5, 0.1125], ["Ga", 0.1667, 0.8333, 0.1125], ["Ga", 0.0, 0.0, 0.1125], ["Ga", 0.1667, 0.3333, 0.1125], ["Ga", 0.3333, 0.6667, 0.1125], ["Ga", 0.3333, 0.1667, 0.1125], ["Ga", 0.5, 0.5, 0.1125], ["Ga", 0.6667, 0.8333, 0.1125], ["Ga", 0.5, 0.0, 0.1125], ["Ga", 0.6667, 0.3333, 0.1125], ["Ga", 0.8333, 0.6667, 0.1125], ["Ga", 0.8333, 0.1667, 0.1125], ["N", 0.1667, 0.6667, 0.1263], ["N", 0.3333, 1.0, 0.1263], ["N", 0.1667, 0.1667, 0.1263], ["N", 0.3333, 0.5, 0.1263], ["N", 0.5, 0.8333, 0.1263], ["N", 0.5, 0.3333, 0.1263], ["N", 0.6667, 0.6667, 0.1263], ["N", 0.8333, 1.0, 0.1263], ["N", 0.6667, 0.1667, 0.1263], ["N", 0.8333, 0.5, 0.1263], ["N", 0.0, 0.8333, 0.1263], ["N", 1.0, 0.3333, 0.1263], ["Ga", 0.1667, 0.6667, 0.1687], ["Ga", 0.3333, 1.0, 0.1687], ["Ga", 0.1667, 0.1667, 0.1687], ["Ga", 0.3333, 0.5, 0.1687], ["Ga", 0.5, 0.8333, 0.1687], ["Ga", 0.5, 0.3333, 0.1687], ["Ga", 0.6667, 0.6667, 0.1687], ["Ga", 0.8333, 1.0, 0.1687], ["Ga", 0.6667, 0.1667, 0.1687], ["Ga", 0.8333, 0.5, 0.1687], ["Ga", 0.0, 0.8333, 0.1687], ["Ga", 1.0, 0.3333, 0.1687], ["N", 0.0, 0.5, 0.1826], ["N", 0.1667, 0.8333, 0.1826], ["N", 0.0, 0.0, 0.1826], ["N", 0.1667, 0.3333, 0.1826], ["N", 0.3333, 0.6667, 0.1826], ["N", 0.3333, 0.1667, 0.1826], ["N", 0.5, 0.5, 0.1826], ["N", 0.6667, 0.8333, 0.1826], ["N", 0.5, 0.0, 0.1826], ["N", 0.6667, 0.3333, 0.1826], ["N", 0.8333, 0.6667, 0.1826], ["N", 0.8333, 0.1667, 0.1826], ["Ga", 0.0, 0.5, 0.225], ["Ga", 0.1667, 0.8333, 0.225], ["Ga", 0.0, 0.0, 0.225], ["Ga", 0.1667, 0.3333, 0.225], ["Ga", 0.3333, 0.6667, 0.225], ["Ga", 0.3333, 0.1667, 0.225], ["Ga", 0.5, 0.5, 0.225], ["Ga", 0.6667, 0.8333, 0.225], ["Ga", 0.5, 0.0, 0.225], ["Ga", 0.6667, 0.3333, 0.225], ["Ga", 0.8333, 0.6667, 0.225], ["Ga", 0.8333, 0.1667, 0.225], ["N", 0.1667, 0.6667, 0.2388], ["N", 0.3333, 1.0, 0.2388], ["N", 0.1667, 0.1667, 0.2388], ["N", 0.3333, 0.5, 0.2388], ["N", 0.5, 0.8333, 0.2388], ["N", 0.5, 0.3333, 0.2388], ["N", 0.6667, 0.6667, 0.2388], ["N", 0.8333, 1.0, 0.2388], ["N", 0.6667, 0.1667, 0.2388], ["N", 0.8333, 0.5, 0.2388], ["N", 0.0, 0.8333, 0.2388], ["N", 1.0, 0.3333, 0.2388], ["H", 0.3333, 1.0, 0.2609], ["H", 0.1667, 0.1667, 0.2609], ["H", 0.3333, 0.5, 0.2609], ["H", 0.5, 0.8333, 0.2609], ["H", 0.6667, 0.6667, 0.2609], ["H", 0.6667, 0.1667, 0.2609], ["H", 0.8333, 0.5, 0.2609], ["H", 0.0, 0.8333, 0.2609], ["H", 1.0, 0.3333, 0.2609], ["O", 0.8491, 0.4542, 0.7414], ["O", 0.7035, 0.8604, 0.9631], ["O", 0.8303, 0.2753, 0.6943], ["O", 0.1342, 0.8159, 0.6442], ["Ta", 0.6946, 0.8614, 0.884], ["O", 0.8366, 0.0097, 0.8626], ["Ta", 0.0198, 0.3378, 0.6731], ["Mg", 0.8436, 0.1337, 0.7221], ["O", 0.5203, 0.4677, 0.7858], ["O", 0.4656, 0.3451, 0.8644], ["O", 0.8333, 0.864, 0.9161], ["O", 0.8177, 0.1592, 0.646], ["O", 0.49, 0.5292, 0.955], ["O", 0.4558, 0.1503, 0.9072], ["Ta", 0.003, 0.8184, 0.6681], ["O", 0.1829, 0.3152, 0.963], ["Ta", 0.1931, 0.8045, 0.7173], ["Ta", 0.8761, 0.0431, 0.7839], ["O", 0.3938, 0.5255, 0.8795], ["O", 0.6955, 0.9895, 0.8058], ["O", 0.3123, 0.8469, 0.9158], ["O", 0.4994, 0.6682, 0.6941], ["O", 0.1335, 0.2911, 0.6474], ["Mg", 0.9933, 0.8404, 0.9352], ["Ta", 0.1768, 0.6833, 0.9345], ["O", 0.2964, 0.9614, 0.7404], ["O", 0.7251, 0.7181, 0.8693], ["Ta", 0.1666, 0.1779, 0.9361], ["Mg", 0.4578, 0.1457, 0.7364], ["Ta", 0.4673, 0.278, 0.7903], ["O", 0.3888, 0.881, 0.8179], ["O", 0.3161, 0.3686, 0.8214], ["O", 0.0004, 0.6695, 0.694], ["Ta", 0.4924, 0.3284, 0.6728], ["O", 0.3147, 0.4585, 0.7535], ["O", 0.3091, 0.1515, 0.9609], ["Ta", 0.6634, 0.1581, 0.6719], ["O", 0.7588, 0.5415, 0.9008], ["O", 0.3671, 0.6959, 0.6451], ["Mg", 0.17, 0.9926, 0.7669], ["Ta", 0.266, 0.3377, 0.8607], ["O", 0.8294, 0.1581, 0.9638], ["O", 0.0186, 0.6765, 0.9156], ["O", 0.0029, 0.4595, 0.6468], ["O", 0.1788, 0.8376, 0.9609], ["O", 0.7663, 0.945, 0.7384], ["O", 0.3307, 0.1869, 0.7636], ["O", 0.7973, 0.8305, 0.784], ["Mg", 0.5562, 0.5516, 0.8541], ["O", 0.0119, 0.5428, 0.9606], ["O", 0.8772, 0.3696, 0.9141], ["O", 0.9969, 0.086, 0.8131], ["O", 0.0008, 0.1656, 0.9176], ["Ta", 0.4585, 0.1679, 0.8648], ["O", 0.3035, 0.9764, 0.8635], ["Mg", 0.6828, 0.6957, 0.9405], ["O", 0.6972, 0.002, 0.9112], ["Ta", 0.3575, 0.5216, 0.79], ["Ta", 0.851, 0.6236, 0.8636], ["O", 0.7301, 0.5578, 0.8319], ["O", 0.5248, 0.9958, 0.6473], ["O", 0.1402, 0.8552, 0.7979], ["Ta", 0.5224, 0.8268, 0.8149], ["O", 0.6549, 0.9966, 0.6914], ["O", 0.0013, 0.7726, 0.7428], ["O", 0.5414, 0.7109, 0.9139], ["Ta", 0.4866, 0.8081, 0.6738], ["O", 0.5272, 0.65, 0.8207], ["O", 0.2824, 0.3345, 0.9116], ["O", 0.9795, 0.1494, 0.6915], ["O", 0.7028, 0.3775, 0.9596], ["O", 0.0001, 0.0159, 0.9609], ["O", 0.4105, 0.1618, 0.8222], ["O", 0.1066, 0.3699, 0.8606], ["O", 0.0095, 0.0149, 0.7569], ["O", 0.8377, 0.6729, 0.9578], ["O", 0.8342, 0.7853, 0.6994], ["O", 0.5343, 0.192, 0.6965], ["O", 0.6012, 0.2506, 0.771], ["Mg", 0.0602, 0.6778, 0.7739], ["O", 0.0085, 0.8048, 0.8529], ["Mg", 0.7539, 0.1182, 0.8436], ["O", 0.1326, 0.9546, 0.6943], ["O", 0.4353, 0.7182, 0.7806], ["Mg", 0.0042, 0.9999, 0.8507], ["Mg", 0.8239, 0.3334, 0.7774], ["O", 0.3454, 0.8238, 0.6945], ["Ta", 0.0261, 0.4593, 0.8291], ["O", 0.9552, 0.5186, 0.7977], ["Mg", 0.6635, 0.6581, 0.6718], ["Ta", 0.2083, 0.8417, 0.8348], ["Ta", 0.853, 0.8394, 0.7419], ["Mg", 0.1583, 0.148, 0.6752], ["O", 0.8306, 0.6876, 0.6467], ["O", 0.8796, 0.279, 0.8204], ["O", 0.1651, 0.665, 0.8433], ["O", 0.5576, 0.8477, 0.8566], ["Ta", 0.8264, 0.0244, 0.9394], ["O", 0.6204, 0.1726, 0.8573], ["O", 0.1792, 0.1486, 0.8656], ["O", 0.1563, 0.4515, 0.6972], ["O", 0.3439, 0.1893, 0.6485], ["O", 0.8775, 0.1943, 0.7632], ["O", 0.7387, 0.6329, 0.7483], ["Ta", 0.829, 0.5764, 0.7199], ["Mg", 0.03, 0.3499, 0.9009], ["Ta", 0.3765, 0.5448, 0.9227], ["O", 0.1746, 0.6738, 0.7424], ["O", 0.1958, 0.5378, 0.9134], ["Ta", 0.841, 0.4903, 0.9329], ["O", 0.6388, 0.2915, 0.6466], ["O", 0.3172, 0.6523, 0.9583], ["Ta", 0.3467, 0.0186, 0.9347], ["O", 0.5273, 0.4841, 0.6478], ["O", 0.9933, 0.9801, 0.6483], ["O", 0.1862, 0.4951, 0.8051], ["O", 0.3559, 0.3224, 0.6968], ["O", 0.9208, 0.5017, 0.8586], ["Mg", 0.692, 0.6363, 0.7961], ["O", 0.1667, 0.0113, 0.9201], ["Mg", 0.3363, 0.4886, 0.7125], ["O", 0.4758, 0.0278, 0.9617], ["O", 0.6692, 0.4851, 0.6944], ["O", 0.6634, 0.8284, 0.6494], ["Mg", 0.8323, 0.9994, 0.6664]]}, "definitions": "The barrier for holes is the channel's valence edge less the insulator's, and that for electrons is the insulator's conduction edge less the channel's. By our own rule, the glass's valence edge passes over one filled level for every 20 anions, which in oxides usually puts it 0.2 to 0.7 eV under the highest, and with nitrogen can put it further. Its conduction edge passes over up to as many empty levels that are spread over fewer than ten atoms.", "run_times": ["r²SCAN and HSE06 on the channel's crystal (4 atoms): 11 s on 16 vCPUs (Intel Xeon).", "melt, quench and vibrations of the glass with PET-MAD, 6 runs (107 atoms): 2,184 to 2,443 s each on 4 vCPUs (AMD EPYC).", "r²SCAN relaxation of the glass in the DFT code, 6 runs (107 atoms): 145 to 549 s each on 16 vCPUs (AMD EPYC, Intel Xeon).", "levels of the glass in the DFT code, once with HSE06 and twice with dielectric-dependent PBE0, 6 runs (107 atoms): 219 to 254 s each on 16 vCPUs (AMD EPYC).", "melt and quench of the insulator on the channel with PET-MAD, 10 runs (293 atoms): 754 to 2,366 s each on 16 vCPUs (AMD EPYC, Intel Xeon).", "r²SCAN relaxation of the stack in the DFT code, 10 runs (383 atoms): 491 to 1,265 s each on 16 vCPUs (AMD EPYC, Intel Xeon)."]}